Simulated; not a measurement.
{"formula": "LiFeAsO4", "space_group": "Pnma", "property": "band gap", "method": {"name": "HSE06, without phonons or spin–orbit coupling", "program": "dft", "known_error": "In our tests on 44 magnetic insulators of 3d metals, HSE06 missed the measured gap, mostly an edge of absorption, by 0.7 eV on average, and was usually too wide."}, "notes": ["Excitations within a partly filled d shell can absorb light far below this gap.", "Coordinates of k are in the reciprocal axes of the conventional cell.", "The remaining notes are on the crystal's structure and ground state.", "r²SCAN+U can choose the wrong magnetic order, or give one to a crystal that really has none."], "structure": {"cell": {"a": 10.591, "b": 6.082, "c": 4.872}, "sites": [["Li", "4a", 0, 0, 0], ["Fe", "4c", 0.2223, 0.25, 0.4836], ["As", "4c", 0.4069, 0.25, 0.9327], ["O", "4c", 0.0521, 0.25, 0.7124], ["O", "4c", 0.407, 0.25, 0.2767], ["O", "8d", 0.1692, 0.5335, 0.2823]], "relaxed_in": "r²SCAN+U (U = 2.5 eV on Fe)", "starting_structure": "a calculated one from the Materials Project"}, "values": {"band_gap_eV": 2.77, "gap_type": "indirect", "valence_top_at": "zone-boundary point k = (0, 0.5, 0.5)", "conduction_bottom_at": "Γ", "least_direct_gap_eV": 2.81, "least_direct_gap_at": "Γ", "sizes_of_the_largest_moments_within_atomic_spheres_μB": {"Fe": 3.46}}, "ground_state": {"method": "r²SCAN+U", "program": "dft", "energy_above_hull_meV_per_atom": 7, "band_gap_eV": 2.14, "magnetic_order": "antiferromagnetic"}, "run_times": {"this_property": ["HSE06 single point with band energies (28 atoms, 30 k-points, bands at 6 k-points, spin-polarised): 2.1 min on 16 vCPUs (AMD EPYC)."]}}